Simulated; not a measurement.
{"formula": "Pd", "space_group": "Fm-3m", "property": "the elastic constants, and the bulk, shear and Young's moduli", "method": {"name": "small strains, starting from the crystal as relaxed in BLYP", "program": "our DFT code", "run_in": "BLYP", "as_run": ["The extrapolation takes each constant to change with the square of the strain.", "Our DFT code strained the relaxed crystal, in BLYP."], "in_general": "The cell is strained slightly along each independent direction, its atoms are relaxed, and the elastic constants are read from the stresses, in the ground state's own method and magnetic order. The moduli are Hill's means for a dense polycrystal at 0 K. They say how a perfect crystal gives at first, and nothing of when it yields or breaks. Our DFT code, VASP or ABINIT gives the forces and stresses, and our own scripts fit the constants to them. Outside our DFT code they also relax the atoms, and they correct VASP's stress for its cutoff."}, "notes": ["Our DFT code strained the relaxed crystal, in BLYP."], "caution": "Some of these results are doubtful; see the notes after them.", "structure": {"cell": {"a": 4.03}, "sites": [["Pd", "4a", 0, 0, 0]], "relaxed_in": "BLYP", "starting_structure": "a measured one from the Crystallography Open Database"}, "values": {"bulk_modulus_in_GPa": 131, "shear_modulus_in_GPa": 28, "Young's_modulus_in_GPa": 78}, "notes_on_the_results": {"notes": ["Elastic constants in GPa (atoms relaxed under strains of about 1% and 0.5%, extrapolated to zero strain): C₁₁ = 148, C₁₂ = 123, C₄₄ = 46.4.", "A polycrystal, by Hill's mean: bulk modulus 131 GPa, shear modulus 27.7 GPa, Young's modulus 77.6 GPa, Poisson's ratio 0.40. The crystal is so anisotropic that the mean is only a rough guide, since Reuss's and Voigt's bounds put the shear modulus between 22.5 and 32.9 GPa.", "The extrapolation takes each constant to change with the square of the strain. For its size, C₄₄ changes most: it is 47.7 GPa under strains of about 1%, and 46.7 under 0.5%.", "The softest strain's stiffness, which is the constants' least eigenvalue, is 26.9 GPa under strains of about 1%, 25.8 under 0.5%, and 25.4 when extrapolated. The extrapolation is least sure for whatever changes much with the strain.", "A metal's strains are usually 2%, and under smaller ones its constants can depend more on the k-mesh.", "The run times, inputs and messages also cover cells under larger strains, which were set aside."]}, "run_times": {"this_calculation": ["Our DFT code, BLYP relaxation in a fixed cell for the elastic constants, 2 runs (1 atom, 29×29×29 k-mesh, spin-polarised, 1 step): 8 to 30 s each on 16 vCPUs.", "Our DFT code, BLYP relaxation in a fixed cell for the elastic constants, 5 runs (1 atom, 29×29×29 k-mesh, spin-polarised, 1 step): 8 s to 2.3 min each on 4 vCPUs, summing to 5.8 min.", "Together these used 33 vCPU-minutes."]}}